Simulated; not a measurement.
{"fragment": "AlF2I", "formula": "AlF2I", "face": "D0₂₃-ZrAl₃(110)", "about": "Part of a network of reactions for the thermal atomic layer deposition of ZrAl3 on itself. The slab was cut from the crystal at rev-vdW-DF2's lattice (a = 4.007, c = 17.296 Å), and is 8.6 Å thick, with its lowest 57% of atoms held and Al outermost. In rev-vdW-DF2 it had the lowest surface energy of 26 endings of 5 low-index faces that aren't polar, each in its smallest cell, at chemical potentials midway between those of the film's equilibria with its two neighbouring solids. In rev-vdW-DF2's tests of this slab with Cl, CO and an adatom, a finer k-mesh than the energies' moved an energy of adsorption by up to 0.03 eV (1.9%), a wider cell (where the site was the same) by 0.01 eV (0.7%), and more held layers by 0.05 eV (3.6%), where the percentages are of those energies' mean size. The film is taken to be this form of the crystal, though it may grow in another, or be amorphous.", "method": "Plane-wave PAW DFT. rev-vdW-DF2 made the structures and vibrations, from starts that learned potentials proposed, and r²SCAN+rVV10, optB88-vdW and RPBE are single points on those structures. optB88-vdW is close kin to rev-vdW-DF2, so their agreement shows little, and RPBE has no dispersion, so it binds large fragments too weakly. A star marks what is adsorbed. Each fragment is alone in its cell on a clean face, where a film that grows is crowded and rough. Energies are electronic, with no zero-point energy unless they say so. The slab is Al66Zr18, with its lowest 48 atoms held, in a cell of 1.47 nm² by 25 Å, with a dipole correction. Its k-mesh is 2×2 shifted for structures and 3×3 shifted for energies, which are extrapolated from a Gaussian smearing of 0.2 eV. Each energy had a search for lower electronic states. rev-vdW-DF2's also tested for a magnet, and the other methods have spin only where it found one. Free molecules and solids were relaxed in rev-vdW-DF2 too, in cells and meshes of their own, and each method has one cutoff for them and the slab. Atoms count as bonded within 1.22 times the sum of their covalent radii plus 0.1 Å, and hollows of different stacking aren't told apart. Wavenumbers are with the slab held still, so by the reduced mass the stretch of a bond to one of its atoms is too low, by up to about half where that atom is much the lighter.", "search": "The learned potential PET-MAD relaxed 112 starts, which were made by docking it at random sites. It then tried 64 changes to the lowest. Another learned potential relaxed 144 more starts. DFT relaxed 5 of the proposed structures.", "known_errors": ["Against 9 binding energies of H, O and small molecules on Ru, Rh and Ir, derived from measurements, the mean absolute error was 0.33 eV (29% of the mean size) in rev-vdW-DF2, 0.49 (43%) in r²SCAN+rVV10, 0.33 (29%) in optB88-vdW and 0.29 (25%) in RPBE. In rev-vdW-DF2, all of them were too strong. RPBE's error is mostly that of NH₃ and two alkanes, which it binds too weakly or not at all. In rev-vdW-DF2, 7 differences between them of over 0.2 eV (0.61 on average) were 25% off, and 100% had the right sign. So rev-vdW-DF2 missed our pass mark (0.2 eV and 25%, with differences under 50% off and 85% right in sign). Trends between faces are barely tested. No measured case had a halogen, a precursor or a large ligand, or was on Mo or a compound.", "In all 26 whole reactions that were checked against tabulated enthalpies (of metal halides, carbonyls and RuO₄), all four methods put the way from the gaseous precursor to the film too far uphill, by a mean 1.6 to 1.9 eV a molecule (47% to 57% of the mean size). Their spread doesn't show this error, and how it's shared among the steps is unknown.", "A random 75 early fragments were searched again, about three times as hard and from another seed. In rev-vdW-DF2 that found a state over 0.1 eV lower (3% of a mean formation energy) in 6 of them, by at most 0.8 eV. The larger ones among them had had about 50 to 65 starts on PET-MAD, where later ones have 112."], "first_starts_that_became_something_else_on_PET-MAD": {"AlF2* + I*": 31}, "adsorption_energy_eV": {"reaction": "AlF2I(g) → AlF2I*", "rev-vdW-DF2": -2.43, "r²SCAN+rVV10": -2.65, "optB88-vdW": -2.44, "RPBE": -1.71, "range": "0.94 eV, 41% of their mean size (0.22 eV without RPBE)", "signs": "agree"}, "formation_energy_eV": {"reaction": "Al(solid) + 2 HF(g) + HI(g) → AlF2I* + 1.5 H2(g)", "rev-vdW-DF2": -5.81, "r²SCAN+rVV10": -6.12, "optB88-vdW": -6.12, "RPBE": -4.95, "range": "1.17 eV, 20% of their mean size (0.31 eV without RPBE)", "signs": "agree"}, "desorption": {"about": "Whole, by detailed balance with an ideal gas, assuming that every collision sticks with no barrier, on 15 sites a nm². It may react sooner. The adsorbate's atoms vibrate harmonically on a rigid slab, with imaginary modes and those under 50 cm⁻¹ raised to that, which understates the entropy of what is loosely bound.", "°C": [200, 300, 400], "rev-vdW-DF2_zero_point_change_on_adsorbing_eV": 0.01, "free_energy_of_adsorption_at_10_Pa_eV": {"rev-vdW-DF2": [-1.06, -0.79, -0.51], "r²SCAN+rVV10": [-1.28, -1.0, -0.73], "optB88-vdW": [-1.07, -0.79, -0.52], "RPBE": [-0.34, -0.07, 0.2]}, "log10_rate_constant_per_s": {"rev-vdW-DF2": [-7.5, -3.2, -0.2], "r²SCAN+rVV10": [-9.9, -5.1, -1.8], "optB88-vdW": [-7.6, -3.2, -0.2], "RPBE": [0.1, 3.1, 5.2], "range": [10.0, 8.2, 7.0], "range_without_RPBE": [2.4, 1.9, 1.6]}}, "in_rev-vdW-DF2": {"bonded": "Al to 3 Al and 1 Zr; F to 1 Al (×2)", "bonds_to_the_slab_Å": {"Al1–Al(s)": [2.77, 2.8, 3.08], "Al1–Zr(s)": [2.81], "F2–Al(s)": [1.9], "F3–Al(s)": [1.93]}, "own_bonds_Å": {"Al1–F2": 1.84, "Al1–F3": 1.83, "Al1–I4": 2.58}, "bader_charge_e": -1.26, "bader_charges_e": {"Al1": 1.36, "F2": -0.96, "F3": -0.96, "I4": -0.69}, "work_function_eV": {"clean": 4.21, "with_it": 4.52}, "d_band_centre_of_the_bonded_atoms_when_clean_eV": 1.24, "largest_move_of_a_slab_atom_Å": 0.17, "wavenumbers_cm-1": "12 34 85 118 157 164 222 271 317 364 472 494", "poses_and_their_eV_above_it_on_the_structures_mesh": [["Al to 3 Al and 1 Zr; F to 1 Al (×2)", 0.0], ["Al to 4 Al and 1 Zr; F to 1 Al (×2)", 0.0]], "structure_Å": "Al1 0.00 0.00 1.26; F2 0.05 -1.81 1.60; F3 1.79 0.13 1.64; I4 -1.52 0.89 3.16; Zr(s) -0.26 0.36 -1.51; Al(s) -2.71 0.81 0.06; Al(s) 2.40 -0.11 -0.18; Al(s) 0.27 -2.33 -0.21"}, "run_times": ["a search for a fragment's poses with the learned potential PET-MAD (88 atoms): 470 s on 16 vCPUs (AMD EPYC).", "relaxations with a learned potential, and not DFT (88 atoms): 26 s on one shared H100.", "rev-vdW-DF2 relaxation of a slab, 6 runs (84 to 88 atoms): 34 to 206 s each on 16 vCPUs (AMD EPYC, Intel Xeon).", "rev-vdW-DF2 single point on a slab, with a search for lower electronic states, 4 runs (84 to 88 atoms): 63 to 348 s each on 16 vCPUs (AMD EPYC, Intel Xeon).", "r²SCAN+rVV10 single point on a slab, with a search for lower electronic states, 2 runs (84 to 88 atoms): 99 to 506 s each on 16 vCPUs (AMD EPYC, Intel Xeon).", "optB88-vdW single point on a slab, with a search for lower electronic states, 2 runs (84 to 88 atoms): 49 to 56 s each on 16 vCPUs (AMD EPYC).", "RPBE single point on a slab, with a search for lower electronic states, 2 runs (84 to 88 atoms): 30 to 31 s each on 16 vCPUs (AMD EPYC).", "rev-vdW-DF2 force constants of an adsorbate by finite differences in the DFT code (88 atoms): 643 s on 16 vCPUs (Intel Xeon)."]}